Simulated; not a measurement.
{"formula": "Sr2ZnP2", "space_group": "Cmc2_1", "property": "phonon spectrum", "method": {"name": "harmonic phonons by finite displacements in r²SCAN+rVV10", "program": "The DFT code for the forces and phonopy 4.13 for the interpolation, with our own scripts for the force constants and sums", "known_error": "In our tests of r²SCAN on insulators without moments, the highest optical frequency at Γ, without any longitudinal shift, was typically 1.3% from the measured one (91 crystals) and the entropy at 298 K 1.2% (62), with nine in ten within about 6 and 4%, but one soft polar mode was 30% too low."}, "notes": ["The force constants are from frozen waves at 6 distinct wavevectors, on a superlattice that is at least 8 Å across.", "The LO–TO splitting is from Born charges and ε∞ found by perturbation theory with r²SCAN.", "The optical frequencies at Γ are without the shift of the longitudinal modes.", "On a superlattice under 10 Å across the displacements may be off by 5% or more, since it has few of the long waves on which they rest.", "The sums over the modes are given whether or not the crystal survives to each temperature, and leave out anharmonicity and thermal expansion.", "An instability between the calculated wavevectors could be missed, as could a weak one to a uniform strain.", "The Debye temperature is that of a Debye spectrum with the same mean frequency, and can lie far from the usual one, which rests on the sound waves.", "The dispersion's lines are in the reciprocal axes of the conventional cell, and run from Γ up to the wave that doubles the primitive cell. A point with * is interpolated, which is least sure for the lowest branches, and can make a real mode imaginary. At ζ = 0 the longitudinal modes have their shift for that direction. On a superlattice under 10 Å across, a low mode with * can be off by half or more, as one was in our test of HfVGe.", "Wavevectors q are in the reciprocal axes of the conventional cell. After ≡ comes the shortest equivalent one.", "The remaining notes are on the crystal's structure and ground state.", "The gap in r²SCAN+rVV10 is typically 20 to 30% too narrow, by our tests."], "structure": {"cell": {"a": 4.197, "b": 16.093, "c": 7.395}, "sites": [["Sr", "4a", 0, 0.0348, 0], ["Sr", "4a", 0, 0.2064, 0.3281], ["Zn", "4a", 0, 0.4054, 0.1412], ["P", "4a", 0, 0.165, 0.7215], ["P", "4a", 0, 0.4385, 0.7982]], "relaxed_in": "r²SCAN+rVV10", "starting_structure": "a calculated one from the Alexandria database"}, "values": {"has_imaginary_modes": false, "highest_frequency_cm-1": 316, "optical_frequencies_at_gamma_cm-1": [68, 71, 87, 93, 95, 101, 110, 112, 117, 137, 140, 142, 155, 158, 178, 199, 210, 221, 230, 236, 248, 253, 258, 258, 264, 270, 280], "highest_longitudinal_frequency_at_gamma_cm-1": 316, "frequencies_at_zone_boundary_cm-1": {"q = (1, 0, 0) ≡ (0, 1, 0)": [43, 55, 55, 60, 69, 81, 90, 97, 98, 105, 116, 119, 129, 137, 140, 152, 163, 180, 212, 229, 230, 234, 235, 247, 255, 257, 258, 269, 283, 294], "q = (1, 0, 1/2) ≡ (0, 1, 1/2)": [46, 46, 67, 67, 73, 73, 96, 96, 102, 102, 123, 123, 139, 139, 147, 147, 150, 150, 212, 212, 233, 233, 253, 253, 258, 258, 267, 267, 285, 285], "q = (0, 0, 1/2)": [48, 48, 57, 57, 64, 64, 97, 97, 102, 102, 121, 121, 133, 133, 138, 138, 168, 168, 211, 211, 233, 233, 247, 247, 258, 258, 270, 270, 286, 286], "q = (1/2, 1/2, 0)": [54, 84, 89, 90, 94, 95, 100, 112, 115, 117, 125, 129, 133, 139, 149, 167, 172, 184, 193, 208, 219, 234, 236, 252, 257, 262, 275, 283, 290, 292], "q = (1/2, 1/2, 1/2)": [63, 63, 71, 71, 102, 102, 106, 106, 113, 113, 130, 130, 131, 131, 167, 167, 180, 180, 200, 200, 235, 235, 240, 240, 260, 260, 280, 280, 289, 289]}, "dispersion_cm-1": {"(ζ, 0, 0)": {"ζ = 0": [0, 0, 0, 68, 71, 87, 93, 95, 101, 110, 112, 117, 137, 141, 142, 155, 158, 177, 199, 210, 221, 230, 248, 249, 253, 258, 264, 270, 280, 316], "ζ = 1/2*": [54, 88, 89, 90, 91, 95, 98, 112, 116, 118, 126, 130, 131, 139, 149, 166, 173, 183, 194, 208, 219, 235, 236, 252, 257, 262, 275, 283, 289, 293], "ζ = 1": [43, 55, 55, 60, 69, 81, 90, 97, 98, 105, 116, 119, 129, 137, 140, 152, 163, 180, 212, 229, 230, 234, 235, 247, 255, 257, 258, 269, 283, 294]}, "(0, ζ, 0)": {"ζ = 0": [0, 0, 0, 68, 75, 87, 93, 95, 101, 110, 112, 117, 137, 140, 142, 158, 163, 178, 210, 221, 230, 236, 237, 248, 256, 258, 258, 270, 280, 294], "ζ = 1/2*": [27, 33, 39, 66, 75, 84, 89, 95, 100, 107, 114, 123, 135, 137, 140, 153, 164, 180, 212, 224, 230, 236, 236, 248, 256, 257, 258, 269, 281, 294], "ζ = 1": [43, 55, 55, 60, 69, 81, 90, 97, 98, 105, 116, 119, 129, 137, 140, 152, 163, 180, 212, 229, 230, 234, 235, 247, 255, 257, 258, 269, 283, 294]}, "(0, 0, ζ)": {"ζ = 0": [0, 0, 0, 71, 74, 87, 93, 95, 101, 110, 113, 117, 137, 140, 142, 155, 160, 177, 199, 212, 230, 236, 246, 253, 258, 258, 264, 270, 273, 296], "ζ = 1/4*": [28, 36, 44, 65, 67, 82, 83, 97, 107, 108, 109, 119, 136, 137, 140, 156, 164, 168, 204, 212, 231, 235, 246, 250, 258, 258, 267, 273, 276, 293], "ζ = 1/2": [48, 48, 57, 57, 64, 64, 97, 97, 102, 102, 121, 121, 133, 133, 138, 138, 168, 168, 211, 211, 233, 233, 247, 247, 258, 258, 270, 270, 286, 286]}}, "density_of_states": {"bin_width_cm-1": 20, "percent_of_modes": [0, 1, 4, 8, 10, 12, 10, 7, 7, 2, 5, 8, 10, 9, 6, 1]}, "mean_frequency_cm-1": 167, "mean_frequency_by_element_cm-1": {"Sr": 122, "Zn": 125, "P": 233}, "debye_temperature_of_the_mean_frequency_K": 321, "widest_gap_cm-1": 9, "branch_groups": [{"branches": 18, "range_cm-1": [0, 184], "kinetic_energy_percent": {"Sr": 62, "Zn": 30}}, {"branches": 12, "range_cm-1": [193, 316], "kinetic_energy_percent": {"P": 88}}], "zero_point_energy_meV_per_atom": 31.1, "vibrational_free_energy_meV_per_atom": {"50 K": 31, "100 K": 26, "200 K": 7, "298 K": -23, "600 K": -159, "1000 K": -399}, "vibrational_entropy_J_per_K_mol_atoms": {"50 K": 3.8, "100 K": 11.8, "200 K": 25.1, "298 K": 34.1, "600 K": 51.0, "1000 K": 63.6}, "isochoric_heat_capacity_J_per_K_mol_atoms": {"50 K": 7.5, "100 K": 15.7, "200 K": 21.8, "298 K": 23.4, "600 K": 24.5, "1000 K": 24.8}, "isochoric_specific_heat_at_298_K_J_per_g_K": 0.387, "mean_on_site_force_constant_N_per_m": {"Sr": 89, "Zn": 73, "P": 105}, "rms_displacement_along_one_axis_at_298_K_Å": {"Sr": 0.099, "Zn": 0.119, "P": 0.093}, "rms_displacement_along_one_axis_at_0_K_Å": {"Sr": 0.043, "Zn": 0.051, "P": 0.052}, "rms_displacement_by_axis_at_298_K_Å": {"Sr": {"a": 0.093, "b": 0.101, "c": 0.102}, "Zn": {"a": 0.089, "b": 0.13, "c": 0.132}, "P": {"a": 0.082, "b": 0.098, "c": 0.098}}}, "ground_state": {"method": "r²SCAN+rVV10", "program": "dft", "energy_above_hull_meV_per_atom": 0, "magnetic_order": "none"}, "notes_on_the_results": {"notes": ["The zone's boundary is listed only where a wave doubles the cell. The softest mode there has 57% of its kinetic energy on Zn, 32% on Sr and 11% on P, and moves the atoms mostly along c. Zn moves furthest."]}, "run_times": {"this_property": ["r²SCAN+rVV10 single point, 81 runs: from 10 s (10 atoms, 128 k-points) to 22 s (20 atoms, 64 k-points) on 16 vCPUs (AMD EPYC), summing to 23 min.", "r²SCAN DFPT permittivity and Born charges with their ground state (10 atoms, 120 k-points, 540-point k-mesh for the density and further k-points of its own for the field's response): 64 s on 16 vCPUs (AMD EPYC).", "phonopy, phonon spectrum and thermal properties from given force constants (10 atoms): 3 s on 4 vCPUs (AMD EPYC).", "phonopy, phonon density of states from given force constants (10 atoms): 2 s on 4 vCPUs (AMD EPYC).", "phonopy, phonon dispersion from given force constants (10 atoms): 2 s on 4 vCPUs (AMD EPYC).", "Together these used 6.5 vCPU-hours."]}}